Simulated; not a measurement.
{"formula": "SrMg3SiN4", "space_group": "I4_1/a", "property": "Bader charges", "method": {"name": "r²SCAN, with Bader's analysis of the density", "program": "our DFT code", "known_error": "In our tests on over 100 crystals, our DFT code's and VASP's mean charges of an element differed by 0.01 e in the median, and by about 0.3 e at most, in perchlorates, where our DFT code's match a calculation with all the electrons."}, "notes": ["A Bader charge is not an oxidation state: in a salt it's usually smaller, and in an alloy it also counts how the atoms share the space.", "Our own script averages the atoms' charges, and gives any maximum of the density on a bond between two like atoms of a non-metal or metalloid to those atoms.", "The remaining notes are on the crystal's structure and ground state.", "The gap in r²SCAN is typically 20 to 30% too narrow, by our tests."], "values": {"mean_charges_e": {"Sr": 1.48, "Mg": 1.68, "Si": 3.11, "N": -2.41}, "mean_basin_volumes_Å3": {"Sr": 16.7, "Mg": 5.2, "Si": 3.5, "N": 19.1}}, "structure": {"origin_choice": 2, "cell": {"a": 11.519, "c": 13.543}, "sites": [["Sr", "16f", 0.2393, 0.0113, 0.3248], ["Mg", "16f", 0.0032, 0.3898, 0.8204], ["Mg", "16f", 0.0213, 0.4104, 0.5604], ["Mg", "16f", 0.0264, 0.4044, 0.0621], ["Si", "16f", 0.0358, 0.427, 0.3064], ["N", "16f", 0.0436, 0.096, 0.4171], ["N", "16f", 0.0531, 0.0767, 0.2001], ["N", "16f", 0.0804, 0.0749, 0.6856], ["N", "16f", 0.0934, 0.086, 0.9485]], "relaxed_in": "r²SCAN", "starting_structure": "a measured one from the Crystallography Open Database"}, "ground_state": {"method": "r²SCAN", "program": "our DFT code", "energy_above_hull_meV_per_atom": 0, "magnetic_order": "none"}, "run_times": {"this_property": ["Our DFT code, r²SCAN single point with Bader charges (72 atoms, 4×4×4 k-mesh): 53 s on 16 vCPUs (AMD EPYC)."]}}